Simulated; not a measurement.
{"material": "monolayer SnS₂ on Ga(010)", "family": "contacts to monolayer semiconductors", "design": {"channel": "SnS2", "contact": "Ga", "face": null}, "system": "monolayer SnS₂ on Ga(010)", "channel": "SnS₂", "contact": "Ga", "contact_structure": "α-gallium", "contact_face": "(010)", "method": "One unstrained sheet on a slab of the contact, relaxed in r²SCAN+rVV10 by our DFT code, with 0.1 eV of Gaussian smearing, from a structure that the learned potential PET-MAD had chosen and relaxed. The free sheet's HSE06 band edges, with spin–orbit shifts from r²SCAN in VASP, are placed by the electrostatic potential at the sheet's innermost atoms. The values are the cells' weighted mean.", "check_against_measurements": {"summary": "Against published spectra of 18 monolayers on clean conductors (such as those of Bruix et al.), hole barriers were 0.20 eV off (root mean square, and 0.64 at worst), and the change from one channel to another 0.13 eV off, while three monolayer transistors' electron barriers (Xing et al. and Liu et al.) were 0.16 to 0.63 eV under the calculated ones. The change from one contact to another is much less sure: in those spectra it was 0.23 eV off, no better than predicting no change (0.20), and in devices, mostly of thicker flakes that were calculated as one sheet, it was 0.34 eV off against 0.42, a gain that rests on one laboratory's series, with only 5 of 14 large calculated changes measured at half their size or more. One more measured contact gave no result, as its relaxation didn't settle. A later comparison, with one spectrum each of MoSSe, WSSe, PtTe₂, phosphorene, arsenene and PbI₂ (such as that of Sakano et al.), was worse: their hole barriers were 0.38 eV off (0.73 for phosphorene), and a change of channel 0.41 eV, against 0.73 for predicting none. Beyond those, only the dichalcogenides of Mo and W, PtSe₂, InSe and GaSe were compared. The other properties, the metallic compounds and most of the other contacts weren't.", "properties": {"electron barrier": {"bar": "missed, with an error of 0.23 eV in a change of contact in spectra, against 0.20 for predicting no change, though it met the bar in devices and, over all the spectra, for a change of channel", "least_change_taken_as_resolved": "0.45 eV"}, "hole barrier": {"bar": "missed, with an error of 0.23 eV in a change of contact in spectra, against 0.20 for predicting no change, though it met the bar in devices and, over all the spectra, for a change of channel", "least_change_taken_as_resolved": "0.45 eV"}}, "failed": {"a barrier's change between two contacts, against spectra": "an error in a change of 0.23 eV, against a bar of 0.40 and 0.20 for predicting no change, though it beat that against devices"}}, "limits": "This is an ideal, clean and static contact to an undoped sheet, unlike a metal that is evaporated straight onto one. The free sheet's edges are moved rigidly, which leaves out the contact's screening of the gap and the mixing of their states. Barriers read from transistors can be far lower. Only pure Fe, Co and Ni have spin, and no charge density wave is looked for, though a contact's free top layer can relax into one. The sheet can shift one thin slab's work function by up to about 0.3 eV.", "caution": "Some of these results are doubtful; see the notes after them.", "definitions": "The electron barrier is the sheet's conduction edge less the Fermi level, and the hole barrier the Fermi level less its valence edge. The spacing is between the two facing planes of atoms. The work of separation parts the two without letting either relax.", "free_sheet": {"structure": "1T", "lattice_A": [3.655, 3.655], "ionisation_energy_eV": 7.399, "electron_affinity_eV": 4.935}, "values": {"electron_barrier_eV": 1.164, "hole_barrier_eV": 1.3, "work_function_of_slab_underside_eV": 4.9, "vacuum_level_change_on_adding_sheet_eV": 1.236, "rigid_work_of_separation_J_per_m2": 7.498, "spacing_between_outer_planes_A": 1.457}, "cells": [{"contact_thickness": "6 planes", "contact_strains": [0.0017, -0.0382], "area_A2": 57.85, "weight": 0.5, "values": {"electron_barrier_eV": 1.15, "hole_barrier_eV": 1.314, "work_function_of_slab_underside_eV": 4.875, "vacuum_level_change_on_adding_sheet_eV": 1.248, "rigid_work_of_separation_J_per_m2": 7.501, "spacing_between_outer_planes_A": 1.454}, "largest_force_eV_per_A": 0.036, "structure_from_learned_potential": {"cell_A": [[-0.0, 6.331, 0.0], [-9.138, -3.165, 0.0], [0.0, 0.0, 30.334]], "symbols": ["Sn", "S", "S", "Sn", "S", "S", "Sn", "S", "S", "Sn", "S", "S", "Sn", "S", "S", "Ga", "Ga", "Ga", "Ga", "Ga", "Ga", "Ga", "Ga", "Ga", "Ga", "Ga", "Ga", "Ga", "Ga", "Ga", "Ga", "Ga", "Ga", "Ga", "Ga", "Ga", "Ga", "Ga", "Ga", "Ga", "Ga", "Ga", "Ga", "Ga", "Ga", "Ga", "Ga", "Ga", "Ga", "Ga", "Ga"], "positions_A": [[-16.828, 3.004, 21.862], [-16.828, 5.124, 23.319], [-15.003, 4.066, 18.473], [-13.16, 3.017, 21.864], [-13.172, 5.127, 23.334], [-11.321, 4.097, 18.131], [-14.993, 6.18, 21.866], [-14.992, 8.293, 23.325], [-13.148, 7.283, 18.381], [-9.52, 3.013, 21.86], [-9.519, 5.121, 23.332], [-7.713, 4.101, 18.278], [-11.344, 6.179, 21.869], [-11.342, 8.289, 23.334], [-9.493, 7.198, 18.391], [-2.8, 4.237, 14.845], [-0.341, 2.046, 17.101], [-7.687, 1.925, 17.368], [-2.126, 5.07, 17.245], [-5.816, 5.19, 17.319], [-4.117, 1.984, 17.336], [-4.409, -0.101, 14.948], [-0.312, 1.875, 14.591], [-7.245, 2.073, 14.938], [-0.748, 5.744, 14.907], [-6.449, -1.767, 14.893], [-4.63, 2.462, 14.95], [-1.523, 4.748, 12.599], [-7.615, -1.583, 12.599], [-4.569, 1.583, 12.599], [-8.133, 2.122, 12.599], [-5.087, -1.044, 12.599], [-2.041, 2.122, 12.599], [-3.046, 0.0, 11.061], [0.0, 3.166, 11.061], [-6.092, 3.166, 11.061], [-0.518, 0.539, 11.061], [-6.61, 0.539, 11.061], [-3.564, 3.704, 11.061], [-9.138, -3.166, 8.635], [-6.092, 0.0, 8.635], [-3.046, 3.166, 8.635], [-6.61, 3.704, 8.635], [-3.564, 0.539, 8.635], [-0.518, 3.704, 8.635], [-1.523, 1.583, 7.0], [-7.615, 1.583, 7.0], [-4.569, -1.583, 7.0], [-8.133, -1.044, 7.0], [-5.087, 2.122, 7.0], [-2.041, 5.287, 7.0]]}, "structure_after_dft": {"cell_A": [[-0.0, 6.331, 0.0], [-9.138, -3.165, 0.0], [0.0, 0.0, 30.334]], "symbols": ["Sn", "S", "S", "Sn", "S", "S", "Sn", "S", "S", "Sn", "S", "S", "Sn", "S", "S", "Ga", "Ga", "Ga", "Ga", "Ga", "Ga", "Ga", "Ga", "Ga", "Ga", "Ga", "Ga", "Ga", "Ga", "Ga", "Ga", "Ga", "Ga", "Ga", "Ga", "Ga", "Ga", "Ga", "Ga", "Ga", "Ga", "Ga", "Ga", "Ga", "Ga", "Ga", "Ga", "Ga", "Ga", "Ga", "Ga"], "positions_A": [[-16.68, 2.945, 21.832], [-16.682, 5.063, 23.289], [-14.817, 3.994, 18.438], [-13.022, 2.945, 21.83], [-13.021, 5.049, 23.31], [-11.161, 3.976, 18.17], [-14.839, 6.113, 21.835], [-14.851, 8.223, 23.302], [-12.945, 7.163, 18.29], [-9.377, 2.948, 21.822], [-9.371, 5.053, 23.299], [-7.482, 3.992, 18.484], [-11.201, 6.099, 21.826], [-11.196, 8.211, 23.294], [-9.317, 7.147, 18.402], [-1.958, 3.413, 14.9], [-0.09, 1.9, 17.3], [-7.5, 1.892, 17.388], [-1.948, 4.957, 17.196], [-5.694, 5.078, 17.385], [-3.922, 1.853, 17.247], [-4.061, 0.026, 14.821], [0.101, 1.684, 14.82], [-7.41, 2.317, 14.957], [-1.499, 6.01, 14.809], [-6.09, -1.679, 14.951], [-4.466, 2.622, 14.903], [-1.523, 4.748, 12.594], [-7.615, -1.583, 12.594], [-4.569, 1.583, 12.594], [-8.133, 2.122, 12.594], [-5.087, -1.044, 12.594], [-2.041, 2.122, 12.594], [-3.046, 0.0, 11.064], [0.0, 3.166, 11.064], [-6.092, 3.166, 11.064], [-0.518, 0.539, 11.064], [-6.61, 0.539, 11.064], [-3.564, 3.704, 11.064], [-9.138, -3.166, 8.649], [-6.092, 0.0, 8.649], [-3.046, 3.166, 8.649], [-6.61, 3.704, 8.649], [-3.564, 0.539, 8.649], [-0.518, 3.704, 8.649], [-1.523, 1.583, 6.98], [-7.615, 1.583, 6.98], [-4.569, -1.583, 6.98], [-8.133, -1.044, 6.98], [-5.087, 2.122, 6.98], [-2.041, 5.287, 6.98]]}}, {"contact_thickness": "8 planes", "contact_strains": [0.0017, -0.0382], "area_A2": 57.85, "weight": 0.5, "values": {"electron_barrier_eV": 1.177, "hole_barrier_eV": 1.286, "work_function_of_slab_underside_eV": 4.925, "vacuum_level_change_on_adding_sheet_eV": 1.224, "rigid_work_of_separation_J_per_m2": 7.495, "spacing_between_outer_planes_A": 1.459}, "largest_force_eV_per_A": 0.03, "structure_from_learned_potential": {"cell_A": [[-0.0, 6.331, 0.0], [-9.138, -3.165, 0.0], [0.0, 0.0, 34.186]], "symbols": ["Sn", "S", "S", "Sn", "S", "S", "Sn", "S", "S", "Sn", "S", "S", "Sn", "S", "S", "Ga", "Ga", "Ga", "Ga", "Ga", "Ga", "Ga", "Ga", "Ga", "Ga", "Ga", "Ga", "Ga", "Ga", "Ga", "Ga", "Ga", "Ga", "Ga", "Ga", "Ga", "Ga", "Ga", "Ga", "Ga", "Ga", "Ga", "Ga", "Ga", "Ga", "Ga", "Ga", "Ga", "Ga", "Ga", "Ga", "Ga", "Ga", "Ga", "Ga", "Ga", "Ga", "Ga", "Ga", "Ga", "Ga", "Ga", "Ga"], "positions_A": [[-17.196, 2.982, 25.707], [-17.192, 5.104, 27.158], [-15.388, 4.02, 22.239], [-13.528, 2.982, 25.686], [-13.539, 5.094, 27.152], [-11.722, 4.005, 22.134], [-15.363, 6.155, 25.689], [-15.354, 8.264, 27.158], [-13.565, 7.212, 22.179], [-9.883, 2.999, 25.706], [-9.881, 5.101, 27.186], [-8.066, 4.061, 22.164], [-11.698, 6.146, 25.706], [-11.709, 8.26, 27.16], [-9.848, 7.204, 22.279], [-2.764, 4.088, 18.725], [-0.761, 1.977, 21.153], [-8.076, 1.94, 21.167], [-2.52, 5.035, 21.112], [-6.235, 5.128, 21.052], [-4.443, 1.893, 21.187], [-4.714, -0.39, 18.846], [-0.84, 2.004, 18.672], [-7.263, 1.971, 18.773], [-0.721, 5.802, 18.758], [-7.4, -0.571, 18.732], [-4.758, 2.337, 18.781], [-1.523, 4.748, 16.432], [-7.615, -1.583, 16.432], [-4.569, 1.583, 16.432], [-8.133, 2.122, 16.432], [-5.087, -1.044, 16.432], [-2.041, 2.122, 16.432], [-3.046, 0.0, 14.935], [0.0, 3.166, 14.935], [-6.092, 3.166, 14.935], [-0.518, 0.539, 14.935], [-6.61, 0.539, 14.935], [-3.564, 3.704, 14.935], [-9.138, -3.166, 12.554], [-6.092, 0.0, 12.554], [-3.046, 3.166, 12.554], [-6.61, 3.704, 12.554], [-3.564, 0.539, 12.554], [-0.518, 3.704, 12.554], [-1.523, 1.583, 11.048], [-7.615, 1.583, 11.048], [-4.569, -1.583, 11.048], [-8.133, -1.044, 11.048], [-5.087, 2.122, 11.048], [-2.041, 5.287, 11.048], [-7.615, -1.583, 8.631], [-4.569, 1.583, 8.631], [-1.523, 4.748, 8.631], [-5.087, -1.044, 8.631], [-2.041, 2.122, 8.631], [-8.133, 2.122, 8.631], [-9.138, 0.0, 7.0], [-6.092, 3.166, 7.0], [-3.046, 0.0, 7.0], [-6.61, 0.539, 7.0], [-3.564, 3.704, 7.0], [-0.518, 0.539, 7.0]]}, "structure_after_dft": {"cell_A": [[-0.0, 6.331, 0.0], [-9.138, -3.165, 0.0], [0.0, 0.0, 34.186]], "symbols": ["Sn", "S", "S", "Sn", "S", "S", "Sn", "S", "S", "Sn", "S", "S", "Sn", "S", "S", "Ga", "Ga", "Ga", "Ga", "Ga", "Ga", "Ga", "Ga", "Ga", "Ga", "Ga", "Ga", "Ga", "Ga", "Ga", "Ga", "Ga", "Ga", "Ga", "Ga", "Ga", "Ga", "Ga", "Ga", "Ga", "Ga", "Ga", "Ga", "Ga", "Ga", "Ga", "Ga", "Ga", "Ga", "Ga", "Ga", "Ga", "Ga", "Ga", "Ga", "Ga", "Ga", "Ga", "Ga", "Ga", "Ga", "Ga", "Ga"], "positions_A": [[-17.181, 2.989, 25.669], [-17.174, 5.108, 27.127], [-15.327, 4.054, 22.27], [-13.523, 2.992, 25.646], [-13.522, 5.103, 27.117], [-11.674, 4.034, 22.143], [-15.35, 6.165, 25.652], [-15.343, 8.27, 27.129], [-13.474, 7.243, 22.173], [-9.86, 3.007, 25.661], [-9.869, 5.105, 27.147], [-7.982, 4.127, 22.143], [-11.686, 6.151, 25.655], [-11.692, 8.267, 27.114], [-9.798, 7.265, 22.27], [-2.826, 4.1, 18.727], [-0.71, 2.019, 21.187], [-7.988, 1.974, 21.199], [-2.461, 5.082, 21.104], [-6.14, 5.179, 21.04], [-4.396, 1.926, 21.188], [-4.783, -0.394, 18.875], [-0.919, 2.105, 18.73], [-7.341, 2.089, 18.804], [-0.837, 5.884, 18.732], [-7.457, -0.461, 18.693], [-4.818, 2.346, 18.787], [-1.523, 4.748, 16.444], [-7.615, -1.583, 16.444], [-4.569, 1.583, 16.444], [-8.133, 2.122, 16.444], [-5.087, -1.044, 16.444], [-2.041, 2.122, 16.444], [-3.046, 0.0, 14.947], [0.0, 3.166, 14.947], [-6.092, 3.166, 14.947], [-0.518, 0.539, 14.947], [-6.61, 0.539, 14.947], [-3.564, 3.704, 14.947], [-9.138, -3.166, 12.566], [-6.092, 0.0, 12.566], [-3.046, 3.166, 12.566], [-6.61, 3.704, 12.566], [-3.564, 0.539, 12.566], [-0.518, 3.704, 12.566], [-1.523, 1.583, 11.061], [-7.615, 1.583, 11.061], [-4.569, -1.583, 11.061], [-8.133, -1.044, 11.061], [-5.087, 2.122, 11.061], [-2.041, 5.287, 11.061], [-7.615, -1.583, 8.655], [-4.569, 1.583, 8.655], [-1.523, 4.748, 8.655], [-5.087, -1.044, 8.655], [-2.041, 2.122, 8.655], [-8.133, 2.122, 8.655], [-9.138, 0.0, 6.969], [-6.092, 3.166, 6.969], [-3.046, 0.0, 6.969], [-6.61, 0.539, 6.969], [-3.564, 3.704, 6.969], [-0.518, 0.539, 6.969]]}}], "notes_on_the_results": {"notes": ["in the first cell, the contact's top atoms have rearranged, by up to 2.32 Å over the learned potential's relaxation and DFT's, while the slab's underside was held flat, so the barriers and the step in the vacuum level include any change that this makes in the contact", "in the first cell, the learned potential slid the contact's top layer out of its crystal's stacking, and DFT left it 1.3 Å out without trying the crystal's own, so the barriers and the step in the vacuum level include any change that this makes in the contact", "in the second cell, the contact's top atoms have rearranged, by up to 2.06 Å over the learned potential's relaxation and DFT's, while the slab's underside was held flat, so the barriers and the step in the vacuum level include any change that this makes in the contact", "in the second cell, the learned potential slid the contact's top layer out of its crystal's stacking, and DFT left it 1.7 Å out without trying the crystal's own, so the barriers and the step in the vacuum level include any change that this makes in the contact", "a bond in the sheet has changed by over 10%, so the barriers only say where the free sheet's edges would lie"]}, "run_times": ["starting structure from the learned potential PET-MAD, 2 runs (51 to 63 atoms): 121 to 137 s each on 16 vCPUs (AMD EPYC).", "r²SCAN+rVV10 relaxation in our DFT code, 2 runs (51 to 63 atoms): 446 to 675 s each on 16 vCPUs (AMD EPYC).", "r²SCAN+rVV10 single point in our DFT code, 2 runs (51 to 63 atoms): 158 to 182 s each on 16 vCPUs (AMD EPYC, Intel Xeon).", "r²SCAN+rVV10 single points on the whole and its two parts in our DFT code, 2 runs (51 to 63 atoms): 97 to 170 s each on 16 vCPUs (AMD EPYC)."]}